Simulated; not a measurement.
{"formula": "CaAg7F12", "space_group": "Immm", "property": "orbital make-up of the electronic states", "method": {"name": "r²SCAN, with Löwdin's projections of the states", "program": "our DFT code", "known_error": "In our tests on 61 crystals, our DFT code and VASP agreed within 0.05 eV on a centre and 1 point on a share nine times in ten, but another choice of orbitals often changes a share by 10 to 60% of itself, and typically moves a centre by 0.1 eV, or by 0.3 for an early metal's d and 0.7 for a metal's p."}, "notes": ["Our DFT code projects the states on free atoms' orbitals, made orthogonal by Löwdin's method, and our own script averages over energy, so counts and shares are approximate.", "A shell's centre is the mean energy of the middle 80% of its filled states, over all its element's atoms, and its marks are the means around their 10% and 90% points. Its count includes its share of the bonds, so a formally empty shell has one too.", "What a shell has below the lowest energy that is counted, as in the 2s bands of N, O and F, is left out, so its count can be short.", "Energies are from the Fermi level, and states are counted down to −12 eV. A shell may have gaps between its marks, so its centre is a mean and needn't be a level. Weight in a distant band can pull a mark far out, and the centre too.", "Densities of states are of both spins, and are converged to about 5%, except beside narrow peaks and in dips. Those at the Fermi level are averaged over about 0.1 eV, so beside a steep edge they take in its tail.", "The rest of the states lies in shells that aren't named, such as most elements' outer s, or in no orbital, as between the atoms. Most metals' empty p shells aren't projected on, so their neighbours' counts and shares take in part of that weight.", "The empty d shell of Ca is projected on for the shares, and not for the counts.", "The d shell of Ca is wide enough to take in part of the neighbours' states, so its weight at the Fermi level can be too high.", "The remaining notes are on the crystal's structure and ground state.", "Without a U, r²SCAN can turn an insulating oxide or halide with moments into a metal.", "r²SCAN can give a metal moments that are too large, or that the real one lacks, and can choose the wrong order."], "values": {"filled_shells": {"Ag 4d": {"electrons_per_atom": 9.7, "centre_eV": -2.21, "lower_mark_eV": -5.0, "upper_mark_eV": -0.9}, "F 2p": {"electrons_per_atom": 5.7, "centre_eV": -4.28, "lower_mark_eV": -5.7, "upper_mark_eV": -1.9}}, "states_at_the_fermi_level_per_eV_per_atom": 0.19, "mean_states_per_eV_per_atom_in_ranges_from_the_fermi_level": {"−1.5 to 0 eV": 0.88, "−0.3 to 0 eV": 0.3, "0 to 0.3 eV": 0.24, "0 to 1.5 eV": 0.1}, "shares_at_the_fermi_level_percent": {"Ag 4d": 65, "F 2p": 32, "the rest": 2}, "states_at_the_fermi_level_per_eV_per_atom_of_its_element": {"Ag 4d": 0.35, "Ca 3d": 0.012, "F 2p": 0.1}}, "structure": {"cell": {"a": 7.724, "b": 8.01, "c": 9.863}, "sites": [["Ag", "2a", 0, 0, 0], ["Ag", "2b", 0, 0.5, 0.5], ["Ag", "2c", 0.5, 0.5, 0], ["Ag", "8k", 0.25, 0.25, 0.25], ["Ca", "2d", 0.5, 0, 0.5], ["F", "8l", 0, 0.3013, 0.162], ["F", "8m", 0.2518, 0, 0.1516], ["F", "8n", 0.2927, 0.3348, 0]], "relaxed_in": "r²SCAN", "starting_structure": "a calculated one from the Alexandria database"}, "ground_state": {"method": "r²SCAN", "program": "our DFT code", "energy_above_hull_meV_per_atom": 63, "magnetic_order": "ferromagnetic"}, "notes_on_the_results": {"notes": ["Within 1.5 eV of the Fermi level the density of states, per eV and atom and averaged over about 0.1 eV, is highest (1.99) at −1.35 eV. It stays above half of that from −2.43 to −1.07 eV, which reaches beyond those 1.5 eV. Unaveraged, it is under 0.002, as in a gap or a very light band, from about +0.53 to +1.68 eV.", "The remaining notes are on the crystal's structure and ground state.", "The crystal's relaxation began in space group Im-3 with 20 atoms in the primitive cell, and didn't keep that symmetry.", "The ground state's Fermi level lies about 0.5 eV below a gap of about 1.1 eV, with 6 holes between them for every 40 atoms."]}, "run_times": {"this_property": ["Our DFT code, r²SCAN single point with density of states, 2 runs (40 atoms, 100 k-points, 504-point k-mesh for the density of states, spin-polarised): 4.6 to 6.4 min each on 16 vCPUs.", "Of these, the runs added for the analysis of the shells (methods run: r²SCAN) used 1.7 vCPU-hours.", "Of these, the runs added for the analysis of the Fermi level (methods run: r²SCAN) used 73 vCPU-minutes.", "A calculation may also rest on runs that weren't added for it."]}}